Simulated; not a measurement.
{"subject": "A step of wet etching: the Ge–Ge bond of Ge(GeH₃)(OH)₂–GeH₃, attacked in water by HF with acetic acid, with 3 further water molecules", "context": "The cluster is a free molecule that stands for one site of germanium, with no lattice to hold it. The etchant is met in HF diluted with acetic acid. Clusters and etchants are crossed systematically, so this needn't be a workable etch, and one step's rate isn't a film's etch rate.", "cluster_smiles": "[OH][Ge:1]([OH])([GeH3])[GeH3:2]", "etchant_smiles": "[FH:3].CC(O)=O", "numbered_atoms": "1 is the centre, 2 leaves it, and 3 or an atom like it attacks. Protons on N, O, S and halogens are free to move, so the names are of the starting forms.", "total_charge": 0, "method": {"search": "A learned potential (OrbMol-v2), with a correction for the solvent that we fitted to DFT, searched at random for the complexes, intermediates and saddles, with protons passing directly or by way of the other molecules. It kept only paths on which the named etchant breaks the named bond, though a water may bind the centre too, and which leave the cluster's other bonds whole. So an attack by another of the molecules, on another bond or on a capping group may be faster. Most of that search ran on a quicker network that we taught to copy the potential, which then refined the lowest. All structures are closed shells, so no path by way of radicals, or of the solid's own electrons and holes, was searched.", "structures_and_vibrations": "B3LYP-D4 in PySCF, in a C-PCM continuum of water with SMD's radii (but at least 2 Å for metals), then converged the lowest candidates, followed each saddle downhill to both its ends by relaxations in short steps, and gave the vibrations, by differences of its forces. Its basis is def2-SVP on H to F, and def2-TZVP on heavier atoms without the main groups' f functions, with diffuse functions on N, chalcogens and halogens. Every structure, vibration and energy here is from DFT or beyond. ", "energies": "Final energies are single points by PySCF, in the def2-TZVPD basis with density fitting, in SMD's continuum of water at 25 °C, with SMD18's radii for Br and I and at least 2 Å for each metal. Elements past Kr have def2's scalar-relativistic core potentials, and there is no other relativity, no spin–orbit coupling and no counterpoise correction. The second continuum is C-PCM, with 1.2 times the van der Waals radii (1.32 Å for H, and at least 2.4 Å for metals) and no surface tensions. The values in a vacuum are on the same structures. There most ions with two or more negative charges don't bind their last electrons, which only the basis holds in. CCSD(T) is a composite estimate of its basis limit in a vacuum, with ωB97M-V's solvation energy added: Hartree–Fock in quadruple zeta, MP2's correlation extrapolated from triple and quadruple zeta (both by PySCF), and Psi4's DLPNO-CCSD(T) less its local MP2 in triple zeta, with its normal cut-offs, but for a tight one on pairs and looser ones on triples. The bases are jun-cc-pV(n+d)Z for H, B to F and Al to Cl, cc-pwCVnZ for the d block, and aug-cc-pwCVnZ less its highest diffuse shell for the heavier p block, with core potentials from Cu on. The d block's outer cores and the heavier p block's d shells are correlated, and other cores are frozen. On 14 small reactions of ours, the local approximation was 0.014 eV (0.6% of their mean size) from canonical CCSD(T) on average, and at most 0.04 eV (3%), and bound every complex a little too weakly.", "charges_and_bond_orders": "Charges, Wiberg's bond orders (both in intrinsic atomic orbitals) and frontier levels are ωB97M-V's in SMD. Atoms are numbered by their lines in that point's own structure, and angles are in degrees.", "free_energies": "A free energy adds to each method's energy the zero-point and thermal terms of a rigid rotor and harmonic oscillator, with Grimme's free-rotor entropy for soft modes, at 1 mol/L. Each state is the lowest arrangement that was found for it, with no symmetry number or entropy of conformers, so values are for one bond. Changes of conformer and of hydrogen bonds, the moves of protons away from an intermediate's centre or within the reactants' and products' complexes, and a metal's uptake of water are all taken to be fast.", "barriers_and_rates": "The barrier is the largest rise in free energy along the path, from the separate reactants, their complex, or any intermediate that is reached before that rise's top. B3LYP-D4, with estimated thermal terms, judges which minima off the path are so reached. But where such a minimum seemed deep enough to raise the barrier, and its way in lay within about 30 kJ/mol of that top, ωB97M-V at 25 °C settles it for all methods. Every method's barrier is along the path that is lowest by ωB97M-V, which needn't be its own lowest. Rates are Eyring's, with no tunnelling or recrossing. The continuum is that of pure water at 25 °C at every temperature, which is a rough stand-in for a hot or concentrated bath, and its own entropy is counted in the energy. Bringing molecules together costs a gas's entropy here, so a barrier from the separate reactants probably grows too fast with temperature, by roughly 15 kJ/mol in 100 K, and these rates give no reliable activation energy."}, "known_errors": "These calculations missed their check against measurements, in every method. On 31 measured rates of molecules in water, ωB97M-V's barriers are 13 kJ/mol (17%) off on average, which is over a hundredfold in rate. It orders 49 of 53 clearly different pairs of molecules' rates rightly, but its differences are about as far off as the measured ones are large. Against 19 etch rates of Si, Ge and their compounds, each taken as one site's barrier, it's 27 kJ/mol (30%) off, and orders only 16 of 21 clear pairs rightly, so it doesn't predict selectivities. Its 22 activation energies are 30 kJ/mol (51%) too low on average. No molecule tested an oxidation, fluoride's attack on Si, or any bond of Si or Ge but Si–O, and nothing tested HfO₂, ZrO₂, a low-k film or any III–V compound but AlN. For bonds of Ge, ωB97M-V rightly makes SiGe slower than Si in TMAH, but with a barrier 40 kJ/mol (46%) too high. That of Ge in H₂O₂ is 57 (83%) too high, which wrongly makes it slower than Si there, though it really etches far faster. In our own tests, three new searches in place of the one, with an earlier and less thorough way of following them up, moved 102 barriers by 4 kJ/mol (6%) on average, 13 of them by over 10, and by at most 26. Converging and vibrating the structures again in a triple-zeta basis on every atom moved 21 smaller cases' barriers by 1.2 kJ/mol (1.4%) on average, and by at most 4. The forces leave out the grid's response. Adding it, on a finer grid, moved 34 structures' free energies by 0.3 kJ/mol on average (0.4% of a typical barrier), and by at most 3.", "separate_reactants": {"about": "The zero of every level is the cluster alone at 1 mol/L, and the etchant together with its waters at 1 mol/L, each in the continuum. That leaves out the coming together of C₂H₄O₂ and HF from a dilute bath, whose free energy is +5 kJ/mol by ωB97M-V at 1 mol/L, from three waters round each.", "cluster": {"centre": "Ge2", "centre's_charge": 0.92, "centre's_neighbours": [{"atoms": "Ge2–Ge5", "group": "GeH₃, which leaves", "length_ang": 2.448, "bond_order": 0.93, "charge": 0.25}, {"atoms": "Ge2–O1", "group": "OH", "length_ang": 1.833, "bond_order": 0.74, "charge": -0.89, "hydrogen_bonds_accepted": 0, "angle_from_the_leaving_atom": 109}, {"atoms": "Ge2–O3", "group": "OH", "length_ang": 1.833, "bond_order": 0.74, "charge": -0.89, "hydrogen_bonds_accepted": 0, "angle_from_the_leaving_atom": 109}, {"atoms": "Ge2–Ge4", "group": "GeH₃", "length_ang": 2.439, "bond_order": 0.95, "charge": 0.28, "angle_from_the_leaving_atom": 123}], "highest_filled_eV": -9.224, "lowest_empty_eV": 0.907}, "etchant_with_its_waters": {"molecules": "C₂H₄O₂ + HF + 3 H₂O", "highest_filled_eV": -10.749}}, "mechanism": "associative: the centre takes a new group, and the bond breaks afterwards", "lowest_path_found": [{"point": "the reactants' complex", "molecules": "Ge₃H₈O₂ + C₂H₄O₂ + HF + 3 H₂O", "free_energy_at_25_C_kJ_per_mol": {"ωB97M-V": 13.7, "PBE0-D3(BJ)": 7.6, "r²SCAN-D4": 6.2, "LC-ωPBE-D3(BJ)": 11.1, "ωB97M-V in C-PCM": 11.0}, "energy_without_thermal_terms_by_ωB97M-V_kJ_per_mol": -49.6, "centre": "Ge2", "centre's_charge": 0.89, "centre's_neighbours": [{"atoms": "Ge2–Ge5", "group": "GeH₃, which leaves", "length_ang": 2.443, "bond_order": 0.95, "charge": 0.28}, {"atoms": "Ge2–O1", "group": "OH", "length_ang": 1.835, "bond_order": 0.74, "charge": -0.84, "hydrogen_bonds_accepted": 1, "angle_from_the_leaving_atom": 106}, {"atoms": "Ge2–O3", "group": "OH", "length_ang": 1.839, "bond_order": 0.71, "charge": -0.83, "hydrogen_bonds_accepted": 1, "angle_from_the_leaving_atom": 105}, {"atoms": "Ge2–Ge4", "group": "GeH₃", "length_ang": 2.447, "bond_order": 0.93, "charge": 0.27, "angle_from_the_leaving_atom": 124}]}, {"point": "saddle 1", "what": "Between the two ends of its descents, Ge2–F6 forms, H14 moves from O13 to O1 and H32 moves from F6 to O13.", "unstable_mode_per_cm": "588i", "that_mode_mostly_changes": ["O13–H14", "O1–H14"], "free_energy_at_25_C_kJ_per_mol": {"ωB97M-V": 54.4, "PBE0-D3(BJ)": 51.0, "r²SCAN-D4": 43.9, "LC-ωPBE-D3(BJ)": 51.8, "ωB97M-V in C-PCM": 56.0}, "energy_without_thermal_terms_by_ωB97M-V_kJ_per_mol": -2.5, "centre": "Ge2", "centre's_charge": 0.88, "centre's_neighbours": [{"atoms": "Ge2–Ge5", "group": "GeH₃, which leaves", "length_ang": 2.441, "bond_order": 0.94, "charge": 0.29}, {"atoms": "Ge2–O1", "group": "OH₂", "length_ang": 1.905, "bond_order": 0.6, "charge": -0.73, "hydrogen_bonds_accepted": 0, "angle_from_the_leaving_atom": 106}, {"atoms": "Ge2–O3", "group": "OH", "length_ang": 1.839, "bond_order": 0.72, "charge": -0.82, "hydrogen_bonds_accepted": 1, "angle_from_the_leaving_atom": 109}, {"atoms": "Ge2–Ge4", "group": "GeH₃", "length_ang": 2.435, "bond_order": 0.95, "charge": 0.32, "angle_from_the_leaving_atom": 129}, {"atoms": "Ge2–F6", "group": "F", "length_ang": 2.889, "bond_order": 0.06, "charge": -0.73, "hydrogen_bonds_accepted": 1, "angle_from_the_leaving_atom": 73}], "other_changing_bonds": [{"atoms": "O1–H14", "length_ang": 1.147, "bond_order": 0.48}, {"atoms": "F6–H32", "length_ang": 1.304, "bond_order": 0.28}, {"atoms": "O13–H14", "length_ang": 1.283, "bond_order": 0.36}, {"atoms": "O13–H32", "length_ang": 1.087, "bond_order": 0.56}]}, {"point": "intermediate 1", "what": "an adduct", "molecules": "Ge₃H₉O₂F + C₂H₄O₂ + 3 H₂O", "free_energy_at_25_C_kJ_per_mol": {"ωB97M-V": 7.5, "PBE0-D3(BJ)": 12.8, "r²SCAN-D4": 7.6, "LC-ωPBE-D3(BJ)": 12.3, "ωB97M-V in C-PCM": 6.0}, "energy_without_thermal_terms_by_ωB97M-V_kJ_per_mol": -58.1, "centre": "Ge2", "centre's_charge": 0.92, "centre's_neighbours": [{"atoms": "Ge2–Ge5", "group": "GeH₃, which leaves", "length_ang": 2.443, "bond_order": 0.94, "charge": 0.28}, {"atoms": "Ge2–O1", "group": "OH", "length_ang": 1.856, "bond_order": 0.68, "charge": -0.79, "hydrogen_bonds_accepted": 2, "angle_from_the_leaving_atom": 112}, {"atoms": "Ge2–O3", "group": "OH₂", "length_ang": 2.203, "bond_order": 0.31, "charge": -0.74, "hydrogen_bonds_accepted": 0, "angle_from_the_leaving_atom": 89}, {"atoms": "Ge2–Ge4", "group": "GeH₃", "length_ang": 2.443, "bond_order": 0.94, "charge": 0.28, "angle_from_the_leaving_atom": 133}, {"atoms": "Ge2–F6", "group": "F", "length_ang": 1.946, "bond_order": 0.42, "charge": -0.64, "hydrogen_bonds_accepted": 1, "angle_from_the_leaving_atom": 93}]}, {"point": "saddle 2", "what": "Between the two ends of its descents, Ge2–Ge5 breaks and H14 moves from O1 to O12.", "unstable_mode_per_cm": "30i", "that_mode_mostly_changes": ["Ge2–Ge5"], "free_energy_at_25_C_kJ_per_mol": {"ωB97M-V": 126.9, "PBE0-D3(BJ)": 128.6, "r²SCAN-D4": 123.2, "LC-ωPBE-D3(BJ)": 143.1, "ωB97M-V in C-PCM": 129.4}, "energy_without_thermal_terms_by_ωB97M-V_kJ_per_mol": 73.8, "centre": "Ge2", "centre's_charge": 1.36, "centre's_neighbours": [{"atoms": "Ge2–Ge5", "group": "GeH₃, which leaves", "length_ang": 3.621, "bond_order": 0.09, "charge": -0.38}, {"atoms": "Ge2–O1", "group": "OH", "length_ang": 1.807, "bond_order": 0.73, "charge": -0.82, "hydrogen_bonds_accepted": 1, "angle_from_the_leaving_atom": 85}, {"atoms": "Ge2–O3", "group": "OH", "length_ang": 1.808, "bond_order": 0.72, "charge": -0.82, "hydrogen_bonds_accepted": 1, "angle_from_the_leaving_atom": 69}, {"atoms": "Ge2–Ge4", "group": "GeH₃", "length_ang": 2.441, "bond_order": 0.91, "charge": 0.31, "angle_from_the_leaving_atom": 80}, {"atoms": "Ge2–F6", "group": "F", "length_ang": 1.794, "bond_order": 0.6, "charge": -0.6, "hydrogen_bonds_accepted": 0, "angle_from_the_leaving_atom": 165}], "other_changing_bonds": [{"atoms": "O1–H14", "length_ang": 1.512, "bond_order": 0.19}, {"atoms": "O12–H14", "length_ang": 1.033, "bond_order": 0.64}]}, {"point": "intermediate 2", "what": "an intermediate with the bond broken and a new group on the centre", "molecules": "Ge₂H₅O₂F + C₂H₄O₂ + GeH₃⁻ + H₃O⁺ + 2 H₂O", "free_energy_at_25_C_kJ_per_mol": {"ωB97M-V": 120.9, "PBE0-D3(BJ)": 118.3, "r²SCAN-D4": 112.0, "LC-ωPBE-D3(BJ)": 136.5, "ωB97M-V in C-PCM": 125.3}, "energy_without_thermal_terms_by_ωB97M-V_kJ_per_mol": 61.9, "centre": "Ge2", "centre's_charge": 1.39, "centre's_neighbours": [{"atoms": "Ge2–Ge5", "group": "GeH₃, which leaves", "length_ang": 4.078, "bond_order": 0, "charge": -0.37}, {"atoms": "Ge2–O1", "group": "OH", "length_ang": 1.808, "bond_order": 0.73, "charge": -0.82, "hydrogen_bonds_accepted": 1, "angle_from_the_leaving_atom": 53}, {"atoms": "Ge2–O3", "group": "OH", "length_ang": 1.8, "bond_order": 0.73, "charge": -0.83, "hydrogen_bonds_accepted": 1, "angle_from_the_leaving_atom": 100}, {"atoms": "Ge2–Ge4", "group": "GeH₃", "length_ang": 2.441, "bond_order": 0.91, "charge": 0.32, "angle_from_the_leaving_atom": 78}, {"atoms": "Ge2–F6", "group": "F", "length_ang": 1.782, "bond_order": 0.62, "charge": -0.58, "hydrogen_bonds_accepted": 0, "angle_from_the_leaving_atom": 150}]}, {"point": "saddle 3", "what": "Between the two ends of its descents, H22 moves from O10 to Ge5 and H31 moves from O13 to O9.", "unstable_mode_per_cm": "275i", "that_mode_mostly_changes": ["Ge5–H22", "O10–H22"], "free_energy_at_25_C_kJ_per_mol": {"ωB97M-V": 125.8, "PBE0-D3(BJ)": 122.6, "r²SCAN-D4": 112.6, "LC-ωPBE-D3(BJ)": 136.2, "ωB97M-V in C-PCM": 144.8}, "energy_without_thermal_terms_by_ωB97M-V_kJ_per_mol": 72.1, "centre": "Ge2", "centre's_charge": 1.4, "centre's_neighbours": [{"atoms": "Ge2–Ge5", "group": "GeH₃, which leaves", "length_ang": 6.104, "bond_order": 0, "charge": -0.27}, {"atoms": "Ge2–O1", "group": "OH", "length_ang": 1.802, "bond_order": 0.74, "charge": -0.84, "hydrogen_bonds_accepted": 1, "angle_from_the_leaving_atom": 111}, {"atoms": "Ge2–O3", "group": "OH", "length_ang": 1.8, "bond_order": 0.77, "charge": -0.84, "hydrogen_bonds_accepted": 1, "angle_from_the_leaving_atom": 82}, {"atoms": "Ge2–Ge4", "group": "GeH₃", "length_ang": 2.443, "bond_order": 0.91, "charge": 0.31, "angle_from_the_leaving_atom": 39}, {"atoms": "Ge2–F6", "group": "F", "length_ang": 1.794, "bond_order": 0.6, "charge": -0.59, "hydrogen_bonds_accepted": 0, "angle_from_the_leaving_atom": 146}], "other_changing_bonds": [{"atoms": "Ge5–H22", "length_ang": 2.0, "bond_order": 0.38}, {"atoms": "O9–H31", "length_ang": 1.542, "bond_order": 0.18}, {"atoms": "O10–H22", "length_ang": 1.121, "bond_order": 0.51}, {"atoms": "O13–H31", "length_ang": 1.029, "bond_order": 0.64}], "other_imaginary_modes_counted_as_real_per_cm": ["30i", "7i"]}, {"point": "the products' complex", "molecules": "Ge₂H₅O₂F + C₂H₄O₂ + GeH₄ + 3 H₂O", "free_energy_at_25_C_kJ_per_mol": {"ωB97M-V": -12.9, "PBE0-D3(BJ)": 1.4, "r²SCAN-D4": -8.5, "LC-ωPBE-D3(BJ)": -10.1, "ωB97M-V in C-PCM": -6.2}, "energy_without_thermal_terms_by_ωB97M-V_kJ_per_mol": -65.4, "centre": "Ge2", "centre's_charge": 1.38, "centre's_neighbours": [{"atoms": "Ge2–Ge5", "group": "GeH₄, which leaves", "length_ang": 5.162, "bond_order": 0, "charge": 0.38}, {"atoms": "Ge2–O1", "group": "OH", "length_ang": 1.796, "bond_order": 0.76, "charge": -0.84, "hydrogen_bonds_accepted": 1}, {"atoms": "Ge2–O3", "group": "OH", "length_ang": 1.791, "bond_order": 0.78, "charge": -0.85, "hydrogen_bonds_accepted": 1}, {"atoms": "Ge2–Ge4", "group": "GeH₃", "length_ang": 2.442, "bond_order": 0.92, "charge": 0.31}, {"atoms": "Ge2–F6", "group": "F", "length_ang": 1.794, "bond_order": 0.6, "charge": -0.6, "hydrogen_bonds_accepted": 0}]}], "barrier": {"at_25_C_kJ_per_mol": {"ωB97M-V": 126.9, "PBE0-D3(BJ)": 128.6, "r²SCAN-D4": 123.2, "LC-ωPBE-D3(BJ)": 143.1, "ωB97M-V in C-PCM": 144.8}, "range_over_the_methods_kJ_per_mol": 21.6, "that_range_as_percent_of_ωB97M-V's_barrier": 17, "by_ωB97M-V_it_runs": "from the separate reactants to saddle 2", "its_parts_by_ωB97M-V_kJ_per_mol": {"energy_in_a_vacuum": 102.7, "the_continuum": -28.9, "zero_point_energy": -0.2, "thermal_enthalpy": 2.1, "minus_T_times_entropy": 51.2}, "the_same_rise_by_the_structures'_B3LYP-D4_kJ_per_mol": 135.3}, "rates": [{"celsius": 25, "barrier_by_ωB97M-V_kJ_per_mol": 126.9, "log10_of_the_rate_per_second_with_1_mol_per_L_of_etchant_with_its_parts_together": {"ωB97M-V": -9.4, "PBE0-D3(BJ)": -9.7, "r²SCAN-D4": -8.8, "LC-ωPBE-D3(BJ)": -12.3, "ωB97M-V in C-PCM": -12.6}}, {"celsius": 80, "barrier_by_ωB97M-V_kJ_per_mol": 137.4, "log10_of_the_rate_per_second_with_1_mol_per_L_of_etchant_with_its_parts_together": {"ωB97M-V": -7.5, "PBE0-D3(BJ)": -7.7, "r²SCAN-D4": -6.9, "LC-ωPBE-D3(BJ)": -9.9, "ωB97M-V in C-PCM": -10.2}}], "net_reaction": {"about": "That bond's reaction with the neutral reagent, between separate molecules in the continuum with no explicit water, each at 1 mol/L but for water, which is pure. Against eight measured equilibria, ωB97M-V's net reactions are 28 kJ/mol (109%) too favourable for the four in which HF replaces a borate's OH, and 6 (47%) off on average for the rest. Against the NBS tables (Wagman et al., J. Phys. Chem. Ref. Data 11, Suppl. 2, 1982), ωB97M-V in SMD hydrates a lone HF 14 kJ/mol (43%) too weakly, and a water 4 kJ/mol (16%) too strongly, which by itself makes the side with HF too high.", "smiles": "F + [OH][Ge]([OH])([GeH3])[GeH3] >> [GeH4] + [OH][Ge]([OH])([F])[GeH3]", "free_energy_at_25_C_kJ_per_mol": {"ωB97M-V": -57.6, "PBE0-D3(BJ)": -43.6, "r²SCAN-D4": -58.6, "LC-ωPBE-D3(BJ)": -52.6, "CCSD(T)": -48.6, "ωB97M-V in C-PCM": -55.9}, "energy_without_thermal_terms_by_ωB97M-V_kJ_per_mol": -48.8}, "other_saddles_or_held_points": {"about": "These are the structures' own B3LYP-D4 energies, with no thermal terms, above the reactants' complex. None is on the paths above.", "list": [{"between": ["the reactants' complex", "an adduct"], "is_a_saddle": true, "energy_kJ_per_mol": 47.8, "changing_bonds_ang": ["Ge–F 2.37", "F–H 1.38", "O–H 1.05", "O–H 1.21", "O–H 1.21"]}, {"between": ["the reactants' complex", "a side reaction's product"], "is_a_saddle": true, "energy_kJ_per_mol": 48.8, "changing_bonds_ang": ["O–Ge 2.15", "Ge–O 2.21", "O–H 1.40", "O–H 1.37", "O–H 1.07", "O–H 1.09"]}, {"between": ["intermediate 2", "an adduct"], "is_a_saddle": true, "energy_kJ_per_mol": 133.4, "changing_bonds_ang": ["Ge–Ge 3.51"]}, {"between": ["the reactants' complex", "intermediate 2"], "is_a_saddle": true, "energy_kJ_per_mol": 135.7, "changing_bonds_ang": ["Ge–Ge 3.55"]}]}, "starts_in_the_search": 8199, "series": ["Ge–GeH₃, with OH or GeH₃ on the centre, in which what changes is the number of GeH₃ groups on the centre", "Ge(GeH₃)–GeH₃, with H or OH on the centre, in which what changes is the number of OH groups on the centre", "Ge(GeH₃)–GeH₃, with OH or F on the centre, in which what changes is the number of F groups on the centre", "M(OH)₂ with two M′H₃ groups, one of which leaves, in which what changes is the elements M and M′", "Ge(GeH₃)(OH)₂–GeH₃ with each etchant"], "structures_ang": {"the separate cluster": ["O -1.349 -1.132 1.211", "Ge -0.415 0.057 0.174", "O -1.645 1.314 -0.341", "Ge 1.050 1.229 1.732", "Ge 0.430 -1.097 -1.813", "H -1.805 -1.797 0.670", "H -2.152 1.022 -1.116", "H 0.211 1.858 2.860", "H 2.054 0.228 2.332", "H 1.812 2.332 0.977", "H 1.154 -0.086 -2.721", "H 1.410 -2.206 -1.389", "H -0.755 -1.722 -2.577"], "the reactants' complex": ["O -1.565 0.426 -1.390", "Ge 0.101 -0.296 -1.648", "O 1.053 0.259 -0.176", "Ge 1.120 0.746 -3.614", "Ge -0.164 -2.710 -1.381", "F -1.275 2.378 2.124", "C 1.041 -2.889 3.437", "C 0.575 -1.886 2.422", "O -0.616 -1.702 2.161", "O 1.551 -1.239 1.825", "O -2.068 0.351 1.215", "O -1.257 3.107 -1.857", "O 0.528 2.923 0.240", "H -1.933 0.387 0.221", "H 0.970 1.233 -0.021", "H 1.554 2.180 -3.259", "H 2.353 -0.075 -4.035", "H 0.103 0.778 -4.769", "H -0.146 -3.373 -2.769", "H -1.510 -2.991 -0.691", "H 0.993 -3.258 -0.530", "H -1.484 -0.389 1.527", "H 1.527 -3.723 2.906", "H 0.194 -3.271 4.020", "H 1.793 -2.437 4.099", "H -2.001 3.664 -1.584", "H -1.642 1.433 1.708", "H 1.245 -0.621 1.063", "H -0.596 3.186 -1.129", "H -1.560 1.391 -1.617", "H 1.195 3.580 0.489", "H -0.081 2.838 1.014"], "saddle 1": ["O -1.206 -0.133 -0.360", "Ge 0.336 0.089 -1.456", "O 1.606 0.156 -0.128", "Ge 0.185 2.365 -2.305", "Ge 0.608 -2.000 -2.689", "F -1.627 0.110 -3.575", "C 0.475 2.320 4.019", "C 0.840 1.296 2.984", "O 0.935 0.093 3.235", "O 1.045 1.802 1.786", "O 1.519 -1.980 1.575", "O -1.014 -2.520 0.730", "O -3.165 0.145 -1.758", "H -2.187 -0.023 -0.943", "H 1.271 1.103 1.076", "H -1.255 2.866 -2.123", "H 1.153 3.250 -1.493", "H 0.585 2.383 -3.787", "H -0.717 -2.777 -2.637", "H 0.997 -1.694 -4.144", "H 1.723 -2.830 -2.019", "H 1.365 -1.265 2.242", "H 1.261 3.090 4.068", "H 0.346 1.850 5.001", "H -0.457 2.823 3.717", "H -0.079 -2.473 1.051", "H 2.181 -2.576 1.954", "H 1.738 -0.717 0.309", "H -1.003 -3.170 0.010", "H -1.195 -1.046 0.074", "H -3.712 -0.655 -1.760", "H -2.550 0.118 -2.654"], "intermediate 1": ["O 0.285 -0.289 0.929", "Ge 0.297 -1.407 -0.552", "O -1.186 0.021 -1.336", "Ge -1.417 -3.148 -0.516", "Ge 1.862 -0.657 -2.271", "F 1.618 -2.556 0.298", "C 1.266 4.274 -0.383", "C 0.674 2.896 -0.346", "O 1.107 2.158 0.654", "O -0.139 2.491 -1.179", "O -2.069 -0.166 2.313", "O 2.118 -1.467 2.676", "O -3.514 -0.084 0.014", "H 0.924 -0.603 1.613", "H -2.064 -0.001 -0.865", "H -2.535 -2.840 -1.527", "H -2.005 -3.218 0.905", "H -0.756 -4.494 -0.865", "H 2.869 0.301 -1.606", "H 2.615 -1.880 -2.826", "H 1.134 0.068 -3.415", "H -0.838 0.947 -1.245", "H 2.356 4.192 -0.520", "H 1.094 4.776 0.581", "H 0.831 4.860 -1.200", "H 0.718 1.216 0.672", "H -2.148 -0.997 2.805", "H -1.203 -0.232 1.838", "H 2.974 -1.013 2.713", "H 2.165 -2.038 1.878", "H -3.929 -0.945 -0.150", "H -3.102 -0.162 0.913"], "saddle 2": ["O 0.885 -1.113 0.698", "Ge -0.879 -1.411 0.954", "O -1.727 -0.004 0.199", "Ge -1.752 -3.681 0.756", "Ge -1.010 -1.739 -2.649", "F -1.023 -0.824 2.643", "C -1.298 4.561 1.795", "C -0.975 3.253 1.138", "O 0.114 3.031 0.599", "O -1.946 2.372 1.194", "O 1.963 -3.086 -0.756", "O 1.305 1.062 -0.553", "O 3.791 1.759 -0.418", "H 1.155 0.176 -0.044", "H 1.327 -1.853 0.191", "H -1.716 -4.303 2.159", "H -0.837 -4.417 -0.227", "H -3.181 -3.533 0.225", "H 0.239 -2.744 -2.788", "H -0.577 -0.859 -3.914", "H -1.999 -2.687 -3.473", "H 2.853 -2.887 -1.087", "H -0.468 5.267 1.682", "H -2.216 4.977 1.352", "H -1.501 4.386 2.864", "H 2.289 1.320 -0.486", "H 1.382 -3.018 -1.543", "H -1.716 -0.182 -0.773", "H 0.756 1.786 -0.096", "H -1.736 1.481 0.756", "H 4.124 1.765 0.494", "H 4.374 1.143 -0.892"], "intermediate 2": ["O 1.335 -1.427 0.698", "Ge -0.426 -1.476 1.102", "O -1.153 -0.010 0.352", "Ge -1.616 -3.589 0.821", "Ge 1.413 -3.072 -2.169", "F -0.364 -0.902 2.788", "C -0.738 4.213 2.689", "C -0.367 2.958 1.958", "O 0.802 2.581 1.833", "O -1.395 2.300 1.473", "O 2.082 0.987 0.246", "O -0.796 -0.132 -2.341", "O 1.412 1.457 -2.161", "H 1.501 -1.976 -0.137", "H 1.514 1.562 0.858", "H -2.921 -3.469 1.617", "H -0.696 -4.687 1.365", "H -1.859 -3.722 -0.685", "H 1.016 -4.602 -2.398", "H 2.463 -3.012 -3.372", "H 0.190 -2.515 -3.059", "H 1.810 1.204 -0.730", "H -1.381 3.955 3.546", "H 0.158 4.739 3.037", "H -1.326 4.863 2.023", "H -1.518 0.063 -2.958", "H 1.823 0.009 0.424", "H -1.090 -0.024 -0.639", "H -0.468 -1.025 -2.589", "H -1.163 1.418 1.023", "H 1.178 2.387 -2.304", "H 0.577 0.944 -2.309"], "saddle 3": ["O -1.647 0.839 2.425", "Ge 0.131 0.687 2.676", "O 0.369 -1.021 3.195", "Ge 1.682 1.389 0.924", "Ge 2.844 -1.353 -2.397", "F 0.349 1.598 4.206", "C -0.289 0.733 -2.799", "C -0.796 -0.140 -1.688", "O -1.916 0.062 -1.176", "O -0.054 -1.122 -1.270", "O -0.520 -2.656 1.115", "O -2.264 2.444 0.354", "O -2.560 -1.141 0.996", "H -1.864 1.536 1.743", "H -0.196 -1.275 3.945", "H 2.615 2.417 1.574", "H 0.827 1.999 -0.187", "H 2.417 0.123 0.481", "H 3.942 -2.141 -1.566", "H 3.653 0.001 -2.570", "H 3.180 -1.974 -3.819", "H 0.966 -1.194 -1.729", "H 0.709 1.118 -2.546", "H -0.183 0.126 -3.713", "H -0.985 1.560 -2.979", "H -0.065 -2.184 1.851", "H -0.153 -2.262 0.298", "H -2.293 -0.413 1.654", "H -2.172 1.739 -0.320", "H -1.557 3.075 0.147", "H -2.357 -0.713 0.082", "H -1.815 -1.856 1.093"], "the products' complex": ["O -1.693 -0.188 0.766", "Ge -1.949 1.305 -0.199", "O -0.367 2.145 -0.252", "Ge -3.110 1.158 -2.342", "Ge 2.156 -1.798 0.197", "F -2.860 2.260 1.016", "C 1.885 0.544 3.969", "C 0.959 0.708 2.800", "O 1.044 1.641 2.001", "O 0.055 -0.246 2.704", "O -0.186 -1.121 -3.025", "O 0.989 1.307 -2.503", "O -1.435 -2.259 -0.892", "H -0.569 -0.145 1.911", "H 0.154 1.947 0.571", "H -3.509 -0.309 -2.520", "H -2.118 1.626 -3.410", "H -4.331 2.080 -2.244", "H 1.388 -0.535 -0.203", "H 2.930 -2.338 -1.020", "H 1.174 -2.875 0.690", "H -1.592 -0.994 0.176", "H 1.301 0.425 4.894", "H 2.473 -0.377 3.829", "H 2.560 1.404 4.051", "H 3.149 -1.464 1.325", "H 0.257 -0.258 -2.828", "H 0.520 -1.695 -3.357", "H 0.568 1.637 -1.672", "H 1.920 1.170 -2.273", "H -0.949 -1.866 -1.663", "H -0.812 -2.888 -0.498"]}, "run_times": ["search by a learned potential (OrbMol-v2) plus a model of solvation (32 atoms): 602 s on 32 vCPUs (AMD EPYC).", "convergence of saddles, with the descents to their ends, by B3LYP-D4 in C-PCM water, in PySCF, 7 runs (32 atoms): 815 to 2,725 s each on 16 vCPUs (AMD EPYC, Intel Xeon).", "relaxation of the lowest candidates by B3LYP-D4 in C-PCM water, in PySCF, 4 runs (32 atoms): 285 to 991 s each on 16 vCPUs (AMD EPYC, Intel Xeon).", "vibrations by B3LYP-D4 in C-PCM water, in PySCF, 7 runs (32 atoms): 1,075 to 1,491 s each on 32 vCPUs (AMD EPYC, Intel Xeon).", "search by a learned potential (OrbMol-v2) plus a model of solvation, 2 runs (13 to 19 atoms): 85 to 799 s each on 16 vCPUs (AMD EPYC, Intel Xeon).", "relaxation of the lowest candidates by B3LYP-D4 in C-PCM water, in PySCF, 5 runs (2 to 19 atoms): 12 to 264 s each on 4 vCPUs (AMD EPYC, Intel Xeon).", "vibrations by B3LYP-D4 in C-PCM water, in PySCF, 2 runs (13 to 19 atoms): 180 to 214 s each on 16 vCPUs (AMD EPYC, Intel Xeon).", "search by a learned potential (OrbMol-v2) plus a model of solvation, 3 runs (2 to 10 atoms): 11 to 206 s each on 4 vCPUs (AMD EPYC).", "vibrations by B3LYP-D4 in C-PCM water, in PySCF, 3 runs (2 to 10 atoms): 7 to 180 s each on 4 vCPUs (AMD EPYC).", "def2-TZVPD single points in PySCF, in four functionals in SMD water, and in ωB97M-V also in C-PCM and a vacuum, 7 runs (32 atoms): 915 to 1,469 s each on 8 vCPUs (AMD EPYC, Intel Xeon).", "def2-TZVPD single points in PySCF, in four functionals in SMD water, and in ωB97M-V also in C-PCM and a vacuum, 5 runs (2 to 19 atoms): 11 to 358 s each on 4 vCPUs (AMD EPYC)."]}